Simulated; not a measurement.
{"material": "amorphous Si₀.₆Pr₀.₄O₁.₈ on SiGe₃", "family": "amorphous insulators on silicon, germanium and other cubic channels", "design": {"channel": "SiGe3", "host": "Si", "guest": "Pr", "share": 0.4, "nitrogen": 0}, "what": "one periodic stack of amorphous Si₀.₆Pr₀.₄O₁.₈ and SiGe₃(001), with two interfaces", "formula": "Pr18Ge64O97Si51", "method": "A stack is periodic, with two abrupt interfaces on SiGe₃(001), and has no native oxide, interlayer, hydrogen or fixed charge. The insulator has just enough extra anions to take the electrons of the faces' cut bonds. The channel is an unstrained, ordered cell of eight atoms, and not a random alloy. The insulator was melted and quenched between the faces by the learned potential PET-MAD, with every mass set to 25 u, under restraints that keep the channel whole, its back bonds free of anions, the anions apart and the film unpolarised. Then r²SCAN relaxed it for up to about eight steps at one k-point, with the channel's inner planes held, and lined up the two sides by the potentials at their atoms. The insulator's edges are medians over 6 cells of the glass alone, which PET-MAD quenched and r²SCAN relaxed. They are from PBE0 with 1/ε∞ of exact exchange, in one snapshot of PET-MAD's zero-point and 300 K vibrations. The channel's edges are HSE06's at r²SCAN's lattice, with the valence edge raised as spin–orbit coupling raises r²SCAN's. The code is our DFT code, but for the channel's lattice and spin–orbit shift and the glass's ε∞, which are VASP's.", "check_against_measurements": {"summary": "This method failed its check, against internal photoemission from one group on 12 channels and photoemission from seven groups on silicon. Between channels, a change in the insulator's conduction edge over the channel's valence edge was 0.68 eV off (root mean square), where 0.5 was allowed and predicting no change gives 0.70. A change of insulator was 0.69 eV off for electrons, against 0.64, and 0.87 for holes, against 0.92. Without silica, both were about twice as far off as predicting no change. Against internal photoemission, the conduction edges of insulators other than silica lay 0.5 eV too low on silicon, on average, and 0.5 eV too high on germanium. Barriers for holes were 0.7 eV too high on average, and Al₂O₃'s and HfO₂'s on silicon 0.9 to 2.3 eV too high. Nine of the alloy channels weren't compared, SiGe among them. The channel's gap, which the barrier for electrons subtracts, is unchecked, as are the density, the permittivity and the bonds.", "properties": {}}, "known_limit": "Where our DFT code holds a lanthanide's 4f shell in the core, it uses pslibrary's PAW files with an added f projector. That projector was set by agreement with VASP, so a repeat in VASP isn't wholly independent.", "caveats": ["The potential feels no long-range field, and it sets where the ions near the interface end up, and so the interface's dipole. Melting eight pairs again in r²SCAN moved their mean barriers by up to 0.7 eV, and the standard errors leave that out.", "A stack has a gap if r²SCAN gives it over 0.3 eV at its one k-point. The others are averaged in, and the mean is unsound if they are the majority.", "The learned potential treated Pr as La. DFT has Pr with its 4f shell in the core, so the edges leave out any 4f levels.", "By our own rule, a cell is partly crystallised if its cations' strongest Bragg peak is over half a perfect crystal's. Glassy ones have 0.15 to 0.4 of it, and some lie between.", "The hybrid's gaps of these glasses can miss those of real films by about 2 eV either way. Silica's is 9.9 eV against a measured 8.9 (Afanas'ev and Stesmans, 2000)."], "this_stack": {"electron_barrier_ev": 3.265, "hole_barrier_ev": 3.111, "r2scan_gap_at_one_k_point_ev": 1.06}, "mean_of_all_stacks": {"electron_barrier_ev": 3.258, "hole_barrier_ev": 3.117, "percent_with_a_gap": 90.0}, "partly_crystallised": false, "strongest_bragg_peak_of_the_cations": 0.187, "mean_atom_of_the_channel_faces": {"bonds_to_insulator_anions": 2.062, "bonds_to_insulator_cations": 0.0, "bonds_along_the_face": 0.0, "share_with_under_four_bonds": 0.062}, "largest_force_left_ev_angstrom": 1.697, "quench_ps": 13.8, "structure_from_learned_potential": {"lattice_angstrom": [[11.229, 0.0, 0.0], [0.0, 11.229, 0.0], [0.0, 0.0, 32.564]], "sites_fractional": [["Ge", 0.9723, 0.9567, 0.4326], ["Ge", 0.2514, 0.2167, 0.4323], ["Ge", 0.9936, 0.5377, 0.4339], ["Ge", 0.2223, 0.7487, 0.4253], ["Ge", 0.5223, 0.0403, 0.4304], ["Ge", 0.7476, 0.239, 0.4307], ["Ge", 0.5513, 0.5262, 0.4302], ["Ge", 0.7554, 0.7587, 0.4193], ["Ge", 0.3831, 0.1308, 0.3819], ["Ge", 0.381, 0.6275, 0.3927], ["Ge", 0.8782, 0.1162, 0.3903], ["Ge", 0.8771, 0.6285, 0.3793], ["Si", 0.1237, 0.3747, 0.3977], ["Si", 0.1164, 0.8812, 0.3822], ["Si", 0.6467, 0.3821, 0.386], ["Si", 0.6175, 0.8869, 0.3874], ["Si", 0.2512, 0.0011, 0.3441], ["Si", 0.2499, 0.4956, 0.3505], ["Si", 0.7497, 0.0002, 0.3458], ["Si", 0.7542, 0.5005, 0.3417], ["Ge", 0.0046, 0.2523, 0.3492], ["Ge", 0.0046, 0.7542, 0.3405], ["Ge", 0.5106, 0.2626, 0.3442], ["Ge", 0.4978, 0.7542, 0.3462], ["Ge", 0.1264, 0.1236, 0.3017], ["Ge", 0.3736, 0.3764, 0.3017], ["Ge", 0.1264, 0.6236, 0.3017], ["Ge", 0.3736, 0.8764, 0.3017], ["Ge", 0.6264, 0.1236, 0.3017], ["Ge", 0.8736, 0.3764, 0.3017], ["Ge", 0.6264, 0.6236, 0.3017], ["Ge", 0.8736, 0.8764, 0.3017], ["Ge", 0.0014, 0.9986, 0.2577], ["Ge", 0.2486, 0.2514, 0.2577], ["Ge", 0.0014, 0.4986, 0.2577], ["Ge", 0.2486, 0.7514, 0.2577], ["Ge", 0.5014, 0.9986, 0.2577], ["Ge", 0.7486, 0.2514, 0.2577], ["Ge", 0.5014, 0.4986, 0.2577], ["Ge", 0.7486, 0.7514, 0.2577], ["Ge", 0.3736, 0.1236, 0.2146], ["Ge", 0.3736, 0.6236, 0.2146], ["Ge", 0.8736, 0.1236, 0.2146], ["Ge", 0.8736, 0.6236, 0.2146], ["Si", 0.1264, 0.3764, 0.2146], ["Si", 0.1264, 0.8764, 0.2146], ["Si", 0.6264, 0.3764, 0.2146], ["Si", 0.6264, 0.8764, 0.2146], ["Si", 0.2486, 0.9986, 0.1724], ["Si", 0.2486, 0.4986, 0.1724], ["Si", 0.7486, 0.9986, 0.1724], ["Si", 0.7486, 0.4986, 0.1724], ["Ge", 0.0014, 0.2514, 0.1724], ["Ge", 0.0014, 0.7514, 0.1724], ["Ge", 0.5014, 0.2514, 0.1724], ["Ge", 0.5014, 0.7514, 0.1724], ["Ge", 0.1264, 0.1236, 0.1293], ["Ge", 0.3736, 0.3764, 0.1293], ["Ge", 0.1264, 0.6236, 0.1293], ["Ge", 0.3736, 0.8764, 0.1293], ["Ge", 0.6264, 0.1236, 0.1293], ["Ge", 0.8736, 0.3764, 0.1293], ["Ge", 0.6264, 0.6236, 0.1293], ["Ge", 0.8736, 0.8764, 0.1293], ["Ge", 0.0056, 0.9986, 0.0824], ["Ge", 0.2482, 0.25, 0.0843], ["Ge", 0.9973, 0.5023, 0.0878], ["Ge", 0.2512, 0.7514, 0.0853], ["Ge", 0.5002, 0.0027, 0.0845], ["Ge", 0.7506, 0.2544, 0.082], ["Ge", 0.5086, 0.5025, 0.082], ["Ge", 0.7474, 0.75, 0.0854], ["Ge", 0.3749, 0.1252, 0.0391], ["Ge", 0.3943, 0.6468, 0.0421], ["Ge", 0.8664, 0.1155, 0.039], ["Ge", 0.8543, 0.6026, 0.044], ["Si", 0.1337, 0.3936, 0.0472], ["Si", 0.1354, 0.8713, 0.0388], ["Si", 0.6468, 0.396, 0.0347], ["Si", 0.6244, 0.8772, 0.0434], ["Si", 0.2754, 0.9786, 0.9948], ["Si", 0.2656, 0.5658, 0.9924], ["Si", 0.7752, 0.9497, 0.9997], ["Si", 0.7563, 0.439, 0.9689], ["Ge", 0.9881, 0.2781, 0.0098], ["Ge", 0.992, 0.734, 0.0047], ["Ge", 0.5232, 0.2508, 0.0004], ["Ge", 0.5022, 0.7801, 0.99], ["O", 0.292, 0.9572, 0.7659], ["Pr", 0.5321, 0.3963, 0.5363], ["O", 0.6371, 0.1733, 0.9761], ["O", 0.4488, 0.02, 0.4776], ["Si", 0.6737, 0.6074, 0.7411], ["O", 0.3597, 0.3902, 0.7378], ["Si", 0.9832, 0.0579, 0.8617], ["Si", 0.4819, 0.3041, 0.7451], ["Si", 0.9707, 0.3922, 0.5833], ["O", 0.7547, 0.2538, 0.6527], ["O", 0.4542, 0.1699, 0.5438], ["O", 0.4658, 0.9819, 0.8261], ["O", 0.3038, 0.2817, 0.6409], ["O", 0.5901, 0.3474, 0.6073], ["Pr", 0.7501, 0.1472, 0.921], ["O", 0.9762, 0.6483, 0.7465], ["Pr", 0.7483, 0.2849, 0.722], ["O", 0.9186, 0.9526, 0.8922], ["O", 0.7333, 0.9705, 0.9538], ["Pr", 0.4356, 0.4432, 0.6546], ["O", 0.3241, 0.4482, 0.8142], ["O", 0.5052, 0.436, 0.4682], ["O", 0.9923, 0.5244, 0.8124], ["O", 0.3314, 0.9573, 0.6719], ["Si", 0.3773, 0.1167, 0.5073], ["O", 0.4654, 0.3207, 0.954], ["Si", 0.1489, 0.1596, 0.9334], ["Si", 0.2577, 0.4277, 0.7726], ["Si", 0.9145, 0.5513, 0.7183], ["O", 0.7068, 0.6893, 0.7005], ["O", 0.0088, 0.3851, 0.8779], ["Si", 0.0316, 0.9009, 0.6856], ["Pr", 0.6131, 0.1144, 0.8079], ["O", 0.9879, 0.4308, 0.716], ["Si", 0.7917, 0.8886, 0.8789], ["Pr", 0.9056, 0.916, 0.5513], ["O", 0.055, 0.24, 0.9594], ["O", 0.0794, 0.1174, 0.8928], ["O", 0.7127, 0.6725, 0.7834], ["O", 0.6898, 0.6419, 0.4533], ["O", 0.0553, 0.9818, 0.8281], ["O", 0.6919, 0.4941, 0.6559], ["O", 0.5906, 0.3263, 0.777], ["Pr", 0.2804, 0.1153, 0.7104], ["O", 0.7857, 0.7423, 0.5209], ["O", 0.2573, 0.676, 0.5865], ["Si", 0.6937, 0.7961, 0.809], ["O", 0.8869, 0.8611, 0.0001], ["O", 0.3306, 0.2319, 0.4791], ["O", 0.1269, 0.6044, 0.9924], ["Si", 0.8371, 0.2314, 0.5219], ["O", 0.7966, 0.4149, 0.8438], ["Pr", 0.0849, 0.6913, 0.6249], ["Pr", 0.6112, 0.7715, 0.5702], ["O", 0.7657, 0.579, 0.9539], ["O", 0.6438, 0.2459, 0.8665], ["Si", 0.758, 0.6249, 0.6577], ["O", 0.4738, 0.5627, 0.5961], ["O", 0.1554, 0.3233, 0.7664], ["Pr", 0.06, 0.4746, 0.9361], ["O", 0.0666, 0.3251, 0.6141], ["O", 0.1253, 0.7878, 0.6929], ["O", 0.1818, 0.0716, 0.4407], ["Pr", 0.4848, 0.8649, 0.8904], ["O", 0.6636, 0.9006, 0.7774], ["O", 0.4357, 0.171, 0.7561], ["O", 0.2081, 0.4878, 0.6534], ["O", 0.3275, 0.6336, 0.9525], ["O", 0.9549, 0.2213, 0.7432], ["O", 0.2579, 0.4258, 0.9716], ["Si", 0.9252, 0.4728, 0.853], ["O", 0.899, 0.5995, 0.6714], ["O", 0.3944, 0.7709, 0.7898], ["O", 0.9445, 0.3146, 0.5423], ["O", 0.8779, 0.1303, 0.8413], ["O", 0.9688, 0.7, 0.9474], ["O", 0.0042, 0.8938, 0.6369], ["Pr", 0.6069, 0.1097, 0.5939], ["O", 0.1732, 0.6139, 0.8927], ["O", 0.7108, 0.244, 0.5453], ["O", 0.0447, 0.7659, 0.5586], ["O", 0.86, 0.8495, 0.4457], ["Pr", 0.4865, 0.578, 0.8187], ["O", 0.7837, 0.5079, 0.7363], ["O", 0.2597, 0.2451, 0.9211], ["Si", 0.3552, 0.9032, 0.8073], ["O", 0.3259, 0.5135, 0.5349], ["O", 0.8922, 0.3888, 0.9793], ["O", 0.5399, 0.3131, 0.6994], ["Pr", 0.9455, 0.0278, 0.7672], ["O", 0.3805, 0.9002, 0.9728], ["Si", 0.8452, 0.6636, 0.9244], ["Si", 0.3125, 0.5963, 0.9043], ["Pr", 0.1333, 0.6205, 0.5255], ["Pr", 0.3162, 0.7856, 0.723], ["O", 0.0915, 0.0168, 0.7091], ["Si", 0.6814, 0.3839, 0.874], ["Si", 0.0562, 0.3115, 0.7301], ["O", 0.501, 0.8165, 0.6845], ["O", 0.8396, 0.415, 0.6035], ["Si", 0.7747, 0.6148, 0.499], ["O", 0.7426, 0.0987, 0.7476], ["O", 0.5395, 0.5683, 0.7418], ["O", 0.1104, 0.7342, 0.8045], ["O", 0.6294, 0.1454, 0.4469], ["O", 0.598, 0.7634, 0.8436], ["O", 0.046, 0.9426, 0.4823], ["O", 0.5884, 0.4864, 0.8689], ["Si", 0.1761, 0.349, 0.6464], ["O", 0.562, 0.0352, 0.6667], ["O", 0.8196, 0.2929, 0.4745], ["Si", 0.069, 0.6149, 0.7833], ["O", 0.8198, 0.834, 0.8326], ["O", 0.2549, 0.0376, 0.5173], ["O", 0.252, 0.8451, 0.4681], ["O", 0.3451, 0.4544, 0.8998], ["O", 0.4835, 0.9142, 0.6061], ["O", 0.1295, 0.2749, 0.6891], ["O", 0.8856, 0.098, 0.5188], ["O", 0.9012, 0.5893, 0.885], ["Si", 0.3396, 0.3575, 0.9364], ["Si", 0.7209, 0.3714, 0.627], ["O", 0.1168, 0.6402, 0.4468], ["O", 0.9085, 0.5674, 0.4806], ["Si", 0.1887, 0.9738, 0.4792], ["O", 0.9034, 0.8947, 0.7117], ["O", 0.1842, 0.5511, 0.7602], ["O", 0.0273, 0.5208, 0.5742], ["O", 0.7501, 0.7122, 0.6207], ["O", 0.4455, 0.7171, 0.5367], ["O", 0.1979, 0.0427, 0.9575], ["Pr", 0.1083, 0.8041, 0.8674], ["Si", 0.3753, 0.6206, 0.5644], ["O", 0.3994, 0.6785, 0.8782], ["Si", 0.4656, 0.9292, 0.6546], ["O", 0.286, 0.8851, 0.8519], ["O", 0.7674, 0.7734, 0.9081], ["O", 0.7303, 0.3737, 0.9237], ["Pr", 0.6932, 0.9187, 0.7065], ["O", 0.6809, 0.98, 0.8754], ["O", 0.695, 0.5232, 0.5236], ["O", 0.7155, 0.9548, 0.5734]]}, "structure_after_r2scan": {"lattice_angstrom": [[11.229, 0.0, 0.0], [0.0, 11.229, 0.0], [0.0, 0.0, 32.564]], "sites_fractional": [["Ge", 0.9621, 0.9507, 0.4333], ["Ge", 0.2494, 0.2137, 0.4344], ["Ge", 0.988, 0.5354, 0.4333], ["Ge", 0.2157, 0.7421, 0.4262], ["Ge", 0.5149, 0.0371, 0.4305], ["Ge", 0.7337, 0.2357, 0.4304], ["Ge", 0.5326, 0.5192, 0.4278], ["Ge", 0.7494, 0.7532, 0.4214], ["Ge", 0.3767, 0.1293, 0.3827], ["Ge", 0.3752, 0.6302, 0.3912], ["Ge", 0.8694, 0.113, 0.392], ["Ge", 0.8731, 0.6288, 0.3798], ["Si", 0.1189, 0.3717, 0.3996], ["Si", 0.1112, 0.8762, 0.3835], ["Si", 0.6399, 0.3815, 0.3858], ["Si", 0.6159, 0.8852, 0.3891], ["Si", 0.2469, 0.9981, 0.3444], ["Si", 0.2469, 0.4943, 0.3503], ["Si", 0.7474, 0.9967, 0.3457], ["Si", 0.7515, 0.4985, 0.3418], ["Ge", 0.0015, 0.2478, 0.3501], ["Ge", 0.0021, 0.7518, 0.3402], ["Ge", 0.5075, 0.2589, 0.344], ["Ge", 0.4974, 0.7547, 0.3459], ["Ge", 0.1264, 0.1236, 0.3017], ["Ge", 0.3736, 0.3764, 0.3017], ["Ge", 0.1264, 0.6236, 0.3017], ["Ge", 0.3736, 0.8764, 0.3017], ["Ge", 0.6264, 0.1236, 0.3017], ["Ge", 0.8736, 0.3764, 0.3017], ["Ge", 0.6264, 0.6236, 0.3017], ["Ge", 0.8736, 0.8764, 0.3017], ["Ge", 0.0014, 0.9986, 0.2577], ["Ge", 0.2486, 0.2514, 0.2577], ["Ge", 0.0014, 0.4986, 0.2577], ["Ge", 0.2486, 0.7514, 0.2577], ["Ge", 0.5014, 0.9986, 0.2577], ["Ge", 0.7486, 0.2514, 0.2577], ["Ge", 0.5014, 0.4986, 0.2577], ["Ge", 0.7486, 0.7514, 0.2577], ["Ge", 0.3736, 0.1236, 0.2146], ["Ge", 0.3736, 0.6236, 0.2146], ["Ge", 0.8736, 0.1236, 0.2146], ["Ge", 0.8736, 0.6236, 0.2146], ["Si", 0.1264, 0.3764, 0.2146], ["Si", 0.1264, 0.8764, 0.2146], ["Si", 0.6264, 0.3764, 0.2146], ["Si", 0.6264, 0.8764, 0.2146], ["Si", 0.2486, 0.9986, 0.1724], ["Si", 0.2486, 0.4986, 0.1724], ["Si", 0.7486, 0.9986, 0.1724], ["Si", 0.7486, 0.4986, 0.1724], ["Ge", 0.0014, 0.2514, 0.1724], ["Ge", 0.0014, 0.7514, 0.1724], ["Ge", 0.5014, 0.2514, 0.1724], ["Ge", 0.5014, 0.7514, 0.1724], ["Ge", 0.1264, 0.1236, 0.1293], ["Ge", 0.3736, 0.3764, 0.1293], ["Ge", 0.1264, 0.6236, 0.1293], ["Ge", 0.3736, 0.8764, 0.1293], ["Ge", 0.6264, 0.1236, 0.1293], ["Ge", 0.8736, 0.3764, 0.1293], ["Ge", 0.6264, 0.6236, 0.1293], ["Ge", 0.8736, 0.8764, 0.1293], ["Ge", 0.0048, 0.9967, 0.0824], ["Ge", 0.2443, 0.2619, 0.0814], ["Ge", 0.9816, 0.515, 0.0897], ["Ge", 0.2521, 0.7464, 0.0853], ["Ge", 0.4957, 0.0066, 0.0847], ["Ge", 0.7488, 0.255, 0.0817], ["Ge", 0.5114, 0.4999, 0.0834], ["Ge", 0.7412, 0.7553, 0.0863], ["Ge", 0.3687, 0.1257, 0.0378], ["Ge", 0.3956, 0.6381, 0.0427], ["Ge", 0.8597, 0.11, 0.0385], ["Ge", 0.8276, 0.5958, 0.045], ["Si", 0.0989, 0.4046, 0.0445], ["Si", 0.1281, 0.8598, 0.04], ["Si", 0.6441, 0.3958, 0.0341], ["Si", 0.6149, 0.8766, 0.0435], ["Si", 0.268, 0.9693, 0.9992], ["Si", 0.2741, 0.5302, 0.9978], ["Si", 0.7635, 0.9498, 0.9999], ["Si", 0.7428, 0.4181, 0.9656], ["Ge", 0.9735, 0.2707, 0.0055], ["Ge", 0.962, 0.7327, 0.0091], ["Ge", 0.5241, 0.2473, 0.0003], ["Ge", 0.4942, 0.7728, 0.9905], ["O", 0.268, 0.9377, 0.7637], ["Pr", 0.5165, 0.3556, 0.5268], ["O", 0.6511, 0.1747, 0.9829], ["O", 0.4428, 0.0059, 0.4776], ["Si", 0.6542, 0.5819, 0.743], ["O", 0.3341, 0.3753, 0.7383], ["Si", 0.9677, 0.0488, 0.8672], ["Si", 0.4535, 0.2862, 0.74], ["Si", 0.9464, 0.3654, 0.5828], ["O", 0.7166, 0.228, 0.6451], ["O", 0.4453, 0.1465, 0.5456], ["O", 0.4402, 0.9633, 0.8239], ["O", 0.268, 0.2406, 0.6418], ["O", 0.5615, 0.3388, 0.5998], ["Pr", 0.7161, 0.1334, 0.9165], ["O", 0.9454, 0.624, 0.7441], ["Pr", 0.7176, 0.2614, 0.7153], ["O", 0.9081, 0.9279, 0.8925], ["O", 0.7144, 0.9618, 0.9544], ["Pr", 0.4016, 0.4115, 0.6443], ["O", 0.2946, 0.4375, 0.8146], ["O", 0.4665, 0.4336, 0.4636], ["O", 0.978, 0.5195, 0.8135], ["O", 0.31, 0.9339, 0.6689], ["Si", 0.3698, 0.0981, 0.5081], ["O", 0.4718, 0.3006, 0.9484], ["Si", 0.1442, 0.1418, 0.9354], ["Si", 0.2318, 0.415, 0.7722], ["Si", 0.8872, 0.5257, 0.7158], ["O", 0.679, 0.6605, 0.701], ["O", 0.9986, 0.3723, 0.8768], ["Si", 0.0069, 0.8716, 0.6843], ["Pr", 0.5782, 0.0996, 0.8004], ["O", 0.9638, 0.408, 0.7129], ["Si", 0.778, 0.8677, 0.8806], ["Pr", 0.8747, 0.8835, 0.5371], ["O", 0.0572, 0.2386, 0.9578], ["O", 0.0815, 0.0854, 0.8958], ["O", 0.704, 0.6535, 0.7828], ["O", 0.6782, 0.6267, 0.4507], ["O", 0.0181, 0.9854, 0.8265], ["O", 0.6665, 0.4661, 0.6546], ["O", 0.5693, 0.298, 0.7702], ["Pr", 0.2533, 0.0935, 0.7048], ["O", 0.7559, 0.7131, 0.52], ["O", 0.2301, 0.6462, 0.5839], ["Si", 0.6792, 0.7742, 0.8092], ["O", 0.8782, 0.8611, 0.9968], ["O", 0.3316, 0.2204, 0.4817], ["O", 0.1254, 0.5253, 0.0109], ["Si", 0.8186, 0.2083, 0.519], ["O", 0.782, 0.407, 0.8432], ["Pr", 0.0534, 0.6696, 0.6216], ["Pr", 0.5859, 0.7494, 0.5701], ["O", 0.7468, 0.5597, 0.9534], ["O", 0.6234, 0.2307, 0.8599], ["Si", 0.7269, 0.5993, 0.657], ["O", 0.4536, 0.5822, 0.607], ["O", 0.1256, 0.3138, 0.7676], ["Pr", 0.0593, 0.4621, 0.9324], ["O", 0.031, 0.2971, 0.6169], ["O", 0.1012, 0.7592, 0.6912], ["O", 0.177, 0.0693, 0.4421], ["Pr", 0.4647, 0.8506, 0.8863], ["O", 0.6497, 0.8811, 0.7784], ["O", 0.4067, 0.1528, 0.7512], ["O", 0.1851, 0.454, 0.6526], ["O", 0.2786, 0.6129, 0.9566], ["O", 0.9249, 0.2051, 0.745], ["O", 0.2778, 0.3901, 0.9805], ["Si", 0.912, 0.46, 0.8528], ["O", 0.8698, 0.5751, 0.6692], ["O", 0.3688, 0.7504, 0.7894], ["O", 0.927, 0.2811, 0.5431], ["O", 0.8629, 0.1403, 0.8635], ["O", 0.9589, 0.6672, 0.9536], ["O", 0.9787, 0.8639, 0.6361], ["Pr", 0.597, 0.0835, 0.5935], ["O", 0.1544, 0.6131, 0.8909], ["O", 0.6947, 0.2163, 0.5443], ["O", 0.0168, 0.7389, 0.555], ["O", 0.8504, 0.8443, 0.4513], ["Pr", 0.4568, 0.5656, 0.8187], ["O", 0.7588, 0.4781, 0.7353], ["O", 0.262, 0.2183, 0.9235], ["Si", 0.3296, 0.8838, 0.8051], ["O", 0.3339, 0.4645, 0.5482], ["O", 0.8837, 0.3788, 0.9742], ["O", 0.5078, 0.2984, 0.6941], ["Pr", 0.9217, 0.0066, 0.7624], ["O", 0.3688, 0.8891, 0.9756], ["Si", 0.8362, 0.6425, 0.9271], ["Si", 0.2879, 0.5861, 0.9068], ["Pr", 0.1169, 0.5936, 0.5259], ["Pr", 0.2911, 0.7674, 0.7211], ["O", 0.0652, 0.9898, 0.7079], ["Si", 0.6628, 0.3676, 0.8701], ["Si", 0.0289, 0.2921, 0.7313], ["O", 0.4787, 0.7975, 0.6858], ["O", 0.8132, 0.3963, 0.6003], ["Si", 0.7553, 0.5882, 0.4959], ["O", 0.7179, 0.0763, 0.7444], ["O", 0.5206, 0.5458, 0.7487], ["O", 0.0816, 0.7308, 0.7964], ["O", 0.6077, 0.1542, 0.4485], ["O", 0.5799, 0.7411, 0.8427], ["O", 0.0392, 0.9365, 0.4823], ["O", 0.5642, 0.4649, 0.8662], ["Si", 0.1453, 0.317, 0.6472], ["O", 0.5445, 0.0121, 0.6667], ["O", 0.8031, 0.287, 0.4751], ["Si", 0.0449, 0.6038, 0.7795], ["O", 0.8034, 0.8094, 0.8346], ["O", 0.2461, 0.025, 0.5182], ["O", 0.247, 0.8409, 0.4677], ["O", 0.3047, 0.4395, 0.9054], ["O", 0.4686, 0.8933, 0.6056], ["O", 0.1019, 0.2473, 0.6913], ["O", 0.8601, 0.0757, 0.5086], ["O", 0.8951, 0.572, 0.8877], ["Si", 0.3376, 0.3342, 0.9381], ["Si", 0.691, 0.3524, 0.6213], ["O", 0.111, 0.6349, 0.4497], ["O", 0.8968, 0.5544, 0.4795], ["Si", 0.181, 0.9671, 0.4788], ["O", 0.8788, 0.8665, 0.7108], ["O", 0.1621, 0.5397, 0.7581], ["O", 0.0091, 0.4913, 0.5737], ["O", 0.717, 0.6906, 0.6215], ["O", 0.4215, 0.6826, 0.5351], ["O", 0.1811, 0.0323, 0.9648], ["Pr", 0.0778, 0.7918, 0.8603], ["Si", 0.3608, 0.5955, 0.5683], ["O", 0.3886, 0.6592, 0.8846], ["Si", 0.4467, 0.9075, 0.654], ["O", 0.2608, 0.8652, 0.8499], ["O", 0.7624, 0.7556, 0.9117], ["O", 0.7129, 0.3554, 0.9203], ["Pr", 0.669, 0.8886, 0.7067], ["O", 0.6638, 0.9548, 0.8761], ["O", 0.6786, 0.4881, 0.5169], ["O", 0.7005, 0.9292, 0.5699]]}, "definitions": "The barrier for holes is the channel's valence edge less the insulator's, and that for electrons is the insulator's conduction edge less the channel's. By our own rule, the glass's valence edge passes over one filled level for every 20 anions, which in oxides usually puts it 0.2 to 0.7 eV under the highest, and with nitrogen can put it further. Its conduction edge passes over up to as many empty levels that are spread over fewer than ten atoms.", "run_times": ["r²SCAN and HSE06 on the channel's crystal in our DFT code (8 atoms): 227 s on 16 vCPUs (AMD EPYC).", "melt, quench and vibrations of the glass with PET-MAD, 6 runs (112 atoms): 1,250 to 3,687 s each on 4 vCPUs (AMD EPYC, Intel Xeon).", "r²SCAN relaxation of the glass in our DFT code, 6 runs (112 atoms): 266 to 708 s each on 16 vCPUs (Intel Xeon).", "levels of the glass in our DFT code, once with HSE06 and twice with dielectric-dependent PBE0, 6 runs (112 atoms): 241 to 460 s each on 16 vCPUs (AMD EPYC, Intel Xeon).", "melt and quench of the insulator on the channel with PET-MAD, 10 runs (230 atoms): 433 to 1,594 s each on 16 vCPUs (AMD EPYC, Intel Xeon).", "r²SCAN relaxation of the stack in our DFT code, 10 runs (230 atoms): 248 to 857 s each on 16 vCPUs (AMD EPYC, Intel Xeon)."]}